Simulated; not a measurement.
{"step": "Ru(acac)3* → Ru(acac)2* + acac*", "covered_by": "H*, 15 in the cell, or 8.9 a nm²", "abbreviations": {"acac": "acetylacetonate, C5H7O2"}, "face": "Ru(10-15)", "about": "Part of a network of reactions for the thermal atomic layer deposition of Ru on itself. The slab was cut from the crystal at rev-vdW-DF2's lattice (a = 2.711, c = 4.276 Å), and is 7.2 Å thick, with its lowest 50% of atoms held. It has narrow (0001) terraces, between steps of both close-packed sorts. In rev-vdW-DF2's tests of this slab with Cl, CO and an adatom, a finer k-mesh than the energies' moved an energy of adsorption by up to 0.01 eV (0.6%), a wider cell (where the site was the same) by 0.01 eV (0.6%), and more held layers by 0.13 eV (7.0%), where the percentages are of those energies' mean size.", "method": "Plane-wave PAW DFT in our DFT code. rev-vdW-DF2 made the structures and vibrations, from starts that learned potentials proposed, and r²SCAN+rVV10, optB88-vdW and RPBE are single points on those structures. optB88-vdW is close kin to rev-vdW-DF2, so their agreement shows little. RPBE has no dispersion, so it binds large fragments too weakly, to the slab and to each other. A star marks what is adsorbed. Energies are electronic, with no zero-point energy unless they say so. PET-MAD ran with D3 dispersion. The slab is Ru100, with its lowest 50 atoms held, in a cell of 1.69 nm² by 27.5 Å, with a dipole correction. Its k-mesh is 2×2 shifted for structures and 2×2 shifted for energies, which are extrapolated from a Gaussian smearing of 0.2 eV. Each energy had a search for lower electronic states. rev-vdW-DF2's also tested for a magnet, and the other methods have spin only where it found one. In a bond or a structure the slab's atoms are marked (s) and the layer's (l), and z is from the slab's highest atom under the layer alone. Atoms count as bonded within 1.22 times the sum of their covalent radii plus 0.1 Å, and hollows of different stacking aren't told apart. Wavenumbers are with the slab held still, so by the reduced mass the stretch of a bond to one of its atoms is too low, by up to about half where that atom is much the lighter. The layer is held still too, so the stretch of a heavy atom's bond to one of its light atoms can be several times too low. The layer's copies are spectators, and whatever the equation names is added to them. Every structure has that same count, which stay whole on the slab but are arranged anew, and its energy is taken against the layer alone, as its own search arranged it, which needn't be the lowest way. What is added can squeeze the spectators into the rest of a small cell, which can cost more than on a wide face at this coverage. Only a metal atom that is added, bare or in a complex, may bond to spectators, and not if one of its ligands is their like. Any other bond to one counts as another species, and so as another step. Whether such a layer would form, or last at a process's temperature, isn't tested here. Each reactant and product is at its lowest found, in a cell of its own with the whole layer. But Ru(acac)3* was sought by landing the free molecule, so a lower form may lie behind a barrier. A path may pass through such a form, and the values still count from the given one.", "the_layer_alone_in_rev-vdW-DF2": {"copies_by_their_bonds": {"H to 2 Ru": 10, "H to 3 Ru": 5}}, "search": "The learned potential PET-MAD began 32 scans, tried tops in 64 further arrangements of the spectators, and refined the lowest. A further search put DFT's top on the clean face among the spectators. DFT tried only the lowest few paths, and a lower one may exist. Moves between sites, of the spectators too, are taken to be faster than the step.", "known_errors": ["Against 15 barriers of small molecules on Ru, Rh, Ir and NiAl, derived from measurements (three are those of functionals that match molecular beams, one of them RPBE), the mean absolute error was 0.41 eV (46% of the mean size) in rev-vdW-DF2, 0.50 (55%) in r²SCAN+rVV10, 0.35 (39%) in optB88-vdW and 0.16 (18%) in RPBE. On average rev-vdW-DF2 put the 7 from the gas 0.56 eV (77%) too low, the 5 splittings on the surface 0.29 eV (31%) too low and the 3 recombinations 0.28 eV (22%) too high. In rev-vdW-DF2, 29 differences between them of over 0.2 eV (0.87 on average) were 58% off, and 86% had the right sign. So rev-vdW-DF2 missed our pass mark (0.2 eV and 25%, with differences under 50% off and 85% right in sign). RPBE met it. Trends between faces are barely tested. No measured case had a halogen, a precursor or a large ligand, or was on Mo or a silicide.", "In all 26 whole reactions that were checked against tabulated enthalpies (of metal halides, carbonyls and RuO₄), all four methods put the way from the gaseous precursor to the film too far uphill, by a mean 1.6 to 1.9 eV a molecule (47% to 57% of the mean size). Their spread doesn't show this error, and how it's shared among the steps is unknown.", "That check is of clean faces. Among spectators only two values were checked, water's binding among O on Ru and CO's barrier to burning among O on Rh (with 0.44 of a layer, against the measured 0.5), and the mean absolute error was 0.18 eV (20% of the mean size) in rev-vdW-DF2, 0.33 (37%) in r²SCAN+rVV10, 0.18 (21%) in optB88-vdW and 0.27 (30%) in RPBE. These are too few for a pass.", "A lower arrangement may exist. A fragment that is no step's reactant has seldom had such a start.", "Of 161 random states and tops on covered faces, a search twice as long from another seed found one lower by over 0.1 eV for 29 (18%), by 1.12 eV at most, and only a higher one for 25. It found one for 1 of the 2 that had none.", "In 14 random cases with no spin in the narrower cells, VASP's r²SCAN+rVV10 gave the saddles' heights over their two ends within 0.008 eV of this program's on average (1.0% of their mean size), and 0.04 eV at worst."], "outcome": "The top is a saddle that was converged on DFT's forces, with a negative curvature along its mode. DFT relaxations from its two sides gave the structures before and after it. Those could stop at 0.05 eV/Å, so either may be a shelf and no true minimum.", "top_above_the_reactants_eV": {"covered": {"rev-vdW-DF2": 0.3, "r²SCAN+rVV10": 0.38, "optB88-vdW": 0.32, "RPBE": 0.32, "range": "0.08 eV, 24% of their mean size (0.08 eV without RPBE)"}, "clean": {"rev-vdW-DF2": 0.64, "r²SCAN+rVV10": 0.67, "optB88-vdW": 0.75, "RPBE": 0.97}}, "top_above_the_free_molecule_eV": {"covered": {"rev-vdW-DF2": -3.42, "r²SCAN+rVV10": -4.01, "optB88-vdW": -3.17, "RPBE": 1.38, "range": "5.39 eV, 180% of their mean size (0.84 eV without RPBE)", "signs": "differ, but only by RPBE's"}, "clean": {"rev-vdW-DF2": -4.96, "r²SCAN+rVV10": -5.76, "optB88-vdW": -4.88, "RPBE": -0.48}}, "rise_of_the_top_from_the_clean_face_eV": {"rev-vdW-DF2": 1.54, "r²SCAN+rVV10": 1.74, "optB88-vdW": 1.71, "RPBE": 1.86, "range": "0.32 eV, 19% of their mean size (0.20 eV without RPBE)", "signs": "agree"}, "entrance": "PET-MAD pressed the molecule through the layer onto the slab and lifted it off in several ways, and DFT relaxed only the highest point of the lowest one or two, with the height of its centre held and springs that keep its bonds from stretching far, which can raise it. A point whose layer then moved by over 0.8 Å is passed over, so the easiest way in may be lower. It lay 3.2 Å from the slab, and at -0.86 eV against the free molecule in rev-vdW-DF2. So no clear barrier over the gas was seen, but the potential may hide one further in.", "rates": {"about": "By transition-state theory, at kT/h over the highest in free energy of the top and the two sides, with no tunnelling, diffusion or count of equivalent paths. Where two fragments meet, a constant is per site, and is to be multiplied by both coverages. The adsorbate's atoms vibrate harmonically on a rigid slab, with imaginary modes and those under 50 cm⁻¹ raised to that, which understates the entropy of what is loosely bound. They leave out the layer's own vibrations and the entropy of its arrangements. The products apart have no energy here, so no rise to them is counted.", "°C": [200, 300, 400], "forward": {"rev-vdW-DF2_zero_point_change_to_the_top_eV": -0.04, "rev-vdW-DF2_prefactor_over_the_top_at_300_°C_per_s": "8.8e+12", "log10_rate_constant_per_s": {"rev-vdW-DF2": [10.1, 10.7, 11.0], "r²SCAN+rVV10": [9.2, 9.9, 10.4], "optB88-vdW": [9.9, 10.4, 10.9], "RPBE": [9.8, 10.4, 10.8], "range": [0.9, 0.8, 0.6], "range_without_RPBE": [0.9, 0.8, 0.6]}}, "from_the_gas": {"about": "Of an ideal gas that is trapped at every collision, and then either leaves or takes this step, on 15 sites a nm². It assumes a free way to where the path begins, which may be a ready hole in the layer, so the real chance may be orders of magnitude lower.", "collisions_per_site_and_s_at_10_Pa": [4000.0, 3700.0, 3400.0], "log10_chance_per_collision_if_the_way_in_is_free": {"rev-vdW-DF2": [0.0, 0.0, 0.0], "r²SCAN+rVV10": [0.0, 0.0, 0.0], "optB88-vdW": [0.0, 0.0, 0.0], "RPBE": [-24.6, -22.1, -20.3], "range": [24.6, 22.1, 20.3], "range_without_RPBE": [0.0, 0.0, 0.0]}}}, "in_rev-vdW-DF2": {"apart": {"Ru(acac)3*": "Ru to 3 Ru; O to 1 Ru (×5); C to 1 Ru (×5)"}, "along_the_path": {"before": {"eV_against_the_top_on_the_structures_mesh": -0.28, "parting_Ru1–O43_Å": 2.21, "bonded": "Ru to 3 Ru; O to 1 Ru (×5); C to 1 Ru (×5)"}, "top": {"eV_against_the_top_on_the_structures_mesh": 0.0, "parting_Ru1–O43_Å": 2.81, "bonded": "Ru to 5 Ru; O to 1 Ru (×5); C to 1 Ru (×5)"}, "after": {"eV_against_the_top_on_the_structures_mesh": -0.04, "parting_Ru1–O43_Å": 3.06, "bonded": "Ru to 5 Ru; O to 1 Ru (×4); C to 1 Ru (×5); O to 2 Ru"}}, "at_the_top": {"bonds_to_the_slab_Å": {"Ru1–Ru(s)": [2.76, 2.77, 2.82, 3.07, 3.09], "O15–Ru(s)": [2.07], "C20–Ru(s)": [2.17], "O21–Ru(s)": [2.14], "C22–Ru(s)": [2.3], "C24–Ru(s)": [2.19], "O29–Ru(s)": [2.12], "O35–Ru(s)": [2.12], "C36–Ru(s)": [2.19], "C38–Ru(s)": [2.25], "O43–Ru(s)": [2.03]}, "own_bonds_Å": {"C2–C6": 1.51, "Ru1–O7": 2.06, "C6–O7": 1.28, "C6–C8": 1.41, "C8–C10": 1.39, "C10–C11": 1.49, "Ru1–O15": 2.08, "C10–O15": 1.31, "C16–C20": 1.51, "Ru1–O21": 2.13, "C20–O21": 1.41, "C20–C22": 1.47, "C22–C24": 1.45, "C24–C25": 1.51, "Ru1–O29": 2.13, "C24–O29": 1.4, "C30–C34": 1.5, "C34–O35": 1.26, "C34–C36": 1.45, "C36–C38": 1.47, "C38–C39": 1.51, "C38–O43": 1.35}, "bader_charge_e": -1.47, "bader_charges_e": {"Ru1": 0.93, "C2": 0.02, "C6": 0.76, "O7": -1.07, "C8": -0.03, "C10": 0.65, "C11": 0.01, "O15": -1.09, "C16": 0.04, "C20": 0.36, "O21": -0.97, "C22": -0.14, "C24": 0.4, "C25": 0.03, "O29": -0.99, "C30": 0.0, "C34": 0.84, "O35": -1.09, "C36": -0.14, "C38": 0.53, "C39": 0.03, "O43": -1.03}, "work_function_eV": {"the_layer_alone": 5.58, "with_it": 3.65}, "wavenumbers_cm-1": "83i 51 55 63 72 91 93 98 104 107 121 130 136 164 167 170 177 185 196 205 211 225 228 231 235 240 243 250 253 269 270 286 290 312 362 371 376 395 418 426 429 461 486 490 512 538 540 549 575 588 630 634 651 666 760 773 787 796 851 874 900 921 930 938 964 987 990 995 995 998 1000 1008 1010 1012 1013 1037 1116 1130 1182 1184 1192 1214 1224 1260 1325 1336 1338 1342 1344 1349 1352 1362 1378 1397 1398 1405 1409 1413 1415 1418 1420 1422 1428 1429 1431 1491 1517 1535 2836 2900 2907 2921 2921 2947 2953 2960 2996 2996 3002 3004 3010 3023 3030 3036 3042 3046 3048 3053 3117", "to_the_nearest_spectators_Å": ["H12–H(l) 2.42", "H17–H(l) 2.42", "H14–H(l) 2.48"], "structure_Å": "Ru1 0.00 0.00 1.00; C2 -0.27 -0.40 5.35; H3 -0.34 0.31 6.18; H4 0.56 -1.10 5.54; H5 -1.19 -1.01 5.30; C6 -0.05 0.28 4.02; O7 -0.15 -0.48 3.00; C8 0.27 1.65 3.99; H9 0.34 2.17 4.94; C10 0.56 2.40 2.85; C11 0.99 3.82 2.97; H12 2.02 3.93 2.58; H13 0.95 4.17 4.00; H14 0.35 4.46 2.33; O15 0.47 1.93 1.63; C16 -3.54 0.59 2.90; H17 -3.80 1.61 2.60; H18 -4.42 0.13 3.38; H19 -2.72 0.63 3.63; C20 -3.11 -0.22 1.69; O21 -2.09 0.44 0.97; C22 -2.93 -1.66 1.89; H23 -3.60 -2.06 2.66; C24 -1.77 -2.49 1.66; C25 -1.49 -3.58 2.68; H26 -2.42 -4.05 3.03; H27 -0.84 -4.36 2.25; H28 -0.97 -3.13 3.55; O29 -0.56 -2.05 1.09; C30 6.54 -0.46 3.12; H31 6.07 -0.72 4.07; H32 7.00 0.54 3.16; H33 7.34 -1.20 2.92; C34 5.57 -0.52 1.97; O35 5.64 0.39 1.11; C36 4.64 -1.63 1.92; H37 4.95 -2.50 2.51; C38 3.19 -1.43 1.92; C39 2.34 -2.43 2.67; H40 2.19 -2.05 3.70; H41 2.83 -3.41 2.71; H42 1.36 -2.53 2.20; O43 2.68 -0.18 1.83; Ru(s) 0.62 -0.87 -1.54; Ru(s) -0.66 1.51 -1.58; Ru(s) -2.01 -0.65 -0.87; Ru(s) 2.50 0.10 -0.17; Ru(s) 1.26 2.56 -0.18; Ru(s) -4.50 -0.57 0.07; Ru(s) -3.13 -2.97 0.02; Ru(s) -0.68 -3.06 -0.78; Ru(s) 5.10 0.05 -0.91; Ru(s) 3.91 -2.15 -0.08; H(l) 2.88 3.41 0.38; H(l) -4.19 2.73 0.49; H(l) -1.09 5.96 0.97"}}, "notes": ["In RPBE the reactant lies above the free molecule at this structure, so barriers and rates from that state mean little there."], "run_times": ["a search for a fragment's layers with the learned potential PET-MAD (140 atoms): 1,670 s on 16 vCPUs (AMD EPYC).", "anneals by molecular dynamics, and relaxations with a learned potential, and not DFT (115 atoms): 128 s on one shared H100.", "relaxations with a learned potential, and not DFT (115 atoms): 2 s on one shared H100.", "rev-vdW-DF2 relaxation of a slab in our DFT code, 4 runs (115 atoms): 93 to 295 s each on 16 vCPUs (AMD EPYC, Intel Xeon).", "rev-vdW-DF2 single point on a slab in our DFT code, with a search for lower electronic states, 4 runs (115 to 158 atoms): 50 to 1,442 s each on 16 vCPUs (AMD EPYC, Intel Xeon).", "a search for a fragment's poses with the learned potential PET-MAD (143 atoms): 3,993 s on 16 vCPUs (Intel Xeon).", "a search for a step's saddles with the learned potential PET-MAD, 3 runs (143 to 158 atoms): 629 to 4,366 s each on 16 vCPUs (AMD EPYC).", "a search for a fragment's poses among spectators with the learned potential PET-MAD (158 atoms): 2,781 s on 16 vCPUs (Intel Xeon).", "rev-vdW-DF2 search for a saddle and its ends in our DFT code, with the learned potential PET-MAD choosing the steps, 2 runs (158 atoms): 1,380 to 2,463 s each on 16 vCPUs (Intel Xeon).", "r²SCAN+rVV10 single point on a slab in our DFT code, with a search for lower electronic states, 2 runs (115 to 158 atoms): 251 to 770 s each on 16 vCPUs (AMD EPYC, Intel Xeon).", "optB88-vdW single point on a slab in our DFT code, with a search for lower electronic states, 2 runs (115 to 158 atoms): 70 to 124 s each on 16 vCPUs (AMD EPYC).", "RPBE single point on a slab in our DFT code, with a search for lower electronic states, 2 runs (115 to 158 atoms): 74 to 212 s each on 16 vCPUs (Intel Xeon).", "rev-vdW-DF2 force constants of an adsorbate by finite differences in our DFT code, 8 runs (158 atoms): 1,719 to 4,118 s each on 16 vCPUs (AMD EPYC, Intel Xeon)."]}